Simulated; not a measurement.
{"title": "H(g) + H* → H₂(g), at a surface Si atom on H-covered 3C-SiC(001)-2×1", "sort": "abstraction by a radical", "process": "epitaxy on 3C-SiC from the vapour, or its doping, pretreatment or contamination", "equation": "H(g) + H* → H₂(g)", "surface": "H-covered 3C-SiC(001)-2×1: rows of dimers, eight to a cell, on the face that ends in Si. Each dangling bond bears H. The site is a surface Si atom. In the equation, * marks a group on the surface.", "molecules": ["atomic hydrogen"], "series": [{"series": "abstraction by a radical, as the crystal changes (reaction: H(g) + H* → H₂(g); face: (001)-2×1; cover of the other sites: H)", "what_changes": "the crystal", "here": "3C-SiC, at a surface Si atom"}, {"series": "abstraction by a radical, as the reaction changes (crystal: 3C-SiC; face: (001)-2×1; cover of the other sites: H; at a surface Si atom)", "what_changes": "the reaction", "here": "H(g) + H* → H₂(g)"}], "method": {"slab": "The slab has 7 atomic layers, and was built at the bulk's r²SCAN+rVV10 lattice constants. Its lowest two layers are held, as is the underside's ending of H on dimers. The top's reconstruction and cover were chosen, and weren't tested against others. For this record DFT relaxed all but the 48 held atoms of the slab's 144 (Si₆₄C₄₈H₃₂), in a periodic cell of 12.31 by 12.31 Å at 90° (1.52 nm²) that is 25 Å high.", "dft": "Plane-wave PAW DFT in our DFT code, with a cutoff of 510 eV (around which the plane waves fade out), a 2×2 mesh of k-points shifted from Γ by 0.5 and 0.5 of a step, Gaussian smearing of 0.02 eV and a dipole correction. Each gas is one molecule in a box, at the same cutoff. Structures were converged on r²SCAN+rVV10's own forces, to 0.03 eV/Å unless a doubt says otherwise, by our optimiser, in which a learned potential only chooses the next point. Each energy is then a single point with a search for lower electronic states, magnetic ones included. The values in HSE06-D3(BJ), rev-vdW-DF2, RPBE and ωB97M-V are such single points on r²SCAN+rVV10's structures, and not those methods' own minima or saddles. RPBE has no dispersion term, so can put a state that dispersion binds, as it does a large adsorbed molecule, far too high.", "search": "Paths were searched with the potential PET-MAD (PET-MAD-S 1.6, learned from r²SCAN without spin), with D3(BJ) added. From 1 choice of reacting atoms it relaxed 80 poses with the bonds half made, tried to climb from 3 of them to saddles, and drove the bonds from 10 other starts, and found 9 paths, repeats included. One of the lowest paths was then tried in DFT. A lower path, or another reaction altogether, may exist. Any barrier between the gas and the path's start wasn't searched for in DFT.", "zero_point_terms": "They are harmonic, from the vibrations of 9 atoms at and around the reacting bonds, with all the others held. Each is for r²SCAN+rVV10's own states, and needn't suit a method whose value is between others.", "warnings": "The optimiser's points go through the program's interface for dynamics, which can warn of a trajectory's energy whenever the search jumps to an unrelated structure. A real change of electronic state at a given structure shows against its single point, and is then listed as a doubt."}, "known_errors": ["This sort of step missed our check against measurements. Against 3 measured activation energies for an H atom to take hydrogen from silicon or diamond, with zero-point terms added and the lowest of our mechanisms for each, r²SCAN+rVV10 was off by 0.15 eV on average (131% of their mean size), and too low in each. Most of that error is diamond's, as silicon has almost no barrier.", "In 94 random steps of this kind, a second search with two to four times the tries found a path more than 0.1 eV lower, or one with no barrier, in 6, where barriers averaged 1.0 eV. Six slower ones hadn't ended, and neither search can find a mechanism that wasn't among its routes.", "On our structures, mostly of non-metals, VASP's single points repeated 133 of r²SCAN+rVV10's barriers to 0.008 eV on average (1% of their mean size), and 159 reaction energies to 0.012 eV (1%). A finer k-mesh moved such values by under 0.01 eV on average (under 1%), and by 0.17 eV at most.", "Energies are electronic ones, extrapolated to no smearing, with no zero-point, thermal or entropy terms and no spin–orbit coupling. They hold for this slab and coverage, and the slab's size wasn't varied for this case."], "reacting_bonds": {"site_and_mechanism": "the radical bonds to the H atom", "bonds_to_form": ["H145–H143"], "bonds_to_break": ["Si11–H143"]}, "outcome": "No barrier was found along this path. DFT followed it downhill to the reacted state. It starts 0.04 eV below the reactants apart, with the gas's nearest atom 2.4 Å from one of the surface's.", "values": [{"quantity": "barrier from the path's start to its end", "definition": "No saddle was found, in r²SCAN+rVV10. The other methods didn't test that.", "eV": {"r²SCAN+rVV10": 0.0}}, {"quantity": "reaction energy", "definition": "The energy of the products apart less that of the reactants apart. It's negative where the step releases energy. The surface after was relaxed from this path's end, and may not be in its lowest form.", "eV": {"r²SCAN+rVV10": -0.94, "HSE06-D3(BJ)": -0.75, "rev-vdW-DF2": -1.06, "RPBE": -1.04, "ωB97M-V": -0.74}, "agreement": "The slab's 4 methods with dispersion agree on the sign, and span 0.32 eV, or 34% of r²SCAN+rVV10's value. RPBE, without dispersion, has the same sign as r²SCAN+rVV10.", "zero_point_term_to_add_eV": {"r²SCAN+rVV10": 0.04}}, {"quantity": "reaction energy before anything leaves", "definition": "The energy of the path's end less that of the reactants apart.", "eV": {"r²SCAN+rVV10": -0.97, "HSE06-D3(BJ)": -0.81, "rev-vdW-DF2": -1.1, "RPBE": -1.04, "ωB97M-V": -0.78}, "agreement": "The slab's 4 methods with dispersion agree on the sign, and span 0.32 eV, or 33% of r²SCAN+rVV10's value. RPBE, without dispersion, has the same sign as r²SCAN+rVV10.", "zero_point_term_to_add_eV": {"r²SCAN+rVV10": 0.09}}, {"quantity": "desorption energy of what leaves", "definition": "The energy of the products apart less that of the path's end. It includes the surface's relaxation afterwards, and no barrier to it was searched for.", "eV": {"r²SCAN+rVV10": 0.03, "HSE06-D3(BJ)": 0.06, "rev-vdW-DF2": 0.04, "RPBE": 0.0, "ωB97M-V": 0.04}, "agreement": "The slab's 4 methods with dispersion agree on the sign, and span 0.03 eV.", "zero_point_term_to_add_eV": {"r²SCAN+rVV10": -0.05}}], "states": {"about": "All of these are r²SCAN+rVV10's, unless a key names another method. An atom's number is its place in the cell, and a bonded neighbour is any atom within about 1.3 times the sum of the covalent radii, which at a saddle can be a mere contact. Energies count from the surface before the step, with any arriving gas far away. Stiff vibrations are the harmonic ones above 1300 cm⁻¹, of the atoms around the reacting bonds alone. Bader's charges are left out where their basins were doubtful, and on a slab with covalent bonds between like atoms, where their signs can mislead. Löwdin's are on another scale, and are too positive by the electrons that their orbitals miss, as their mean shows. Atoms' moments are Hirshfeld's. A slab's gap and edges are those of the whole thin slab at its k-points, surface states and underside included, so they aren't the material's own. Those points omit Γ, so they can overstate even the slab's gap, and serve only to compare states. Where a molecule has no bound empty level, its LUMO is a state of its box. The dipole is the whole cell's, and is positive where its positive end is on top.", "in_order": [{"state": "the surface before the step", "is": "a minimum", "lengths_Å": {"Si11–H143": 1.49}, "stiff_vibrations_per_cm": [2198, 2203], "bonded_neighbours_Å": {"Si11": "H143 1.49, C23 1.89, C27 1.89, Si12 2.38", "H143": "Si11 1.49"}, "loewdin_charges_e": {"Si11": 0.65, "H143": -0.08, "mean of all atoms": 0.04}, "gap_eV": {"r²SCAN+rVV10": 2.49, "HSE06-D3(BJ)": 3.03}, "band_edges_from_the_vacuum_eV": {"r²SCAN+rVV10": {"highest_filled": -5.5, "lowest_empty": -3.01}, "HSE06-D3(BJ)": {"highest_filled": -5.82, "lowest_empty": -2.79}}, "dipole_e_Å": 0.13}, {"state": "the arriving gas", "is": "an atom of H", "bonded_neighbours_Å": {"H145": "none"}, "loewdin_charges_e": {"H145": 0.0, "mean of all atoms": 0.0}, "moments_muB": {"molecule": 1.0, "H145": 1.0}}, {"state": "the path's start", "is": "no minimum, but the point from which DFT's free relaxation began, as the potential's search placed it", "energy_eV": -0.04, "lengths_Å": {"H145–H143": 2.41, "Si11–H143": 1.49}}, {"state": "the path's end", "is": "a minimum", "energy_eV": -0.97, "lengths_Å": {"H145–H143": 0.74, "Si11–H143": 3.36}, "stiff_vibrations_per_cm": [2207, 4376], "bonded_neighbours_Å": {"Si11": "C27 1.89, C23 1.89, Si12 2.39", "H143": "H145 0.74", "H145": "H143 0.74"}, "loewdin_charges_e": {"Si11": 0.49, "H143": 0.02, "H145": 0.04, "mean of all atoms": 0.04}, "moments_muB": {"cell": 1.0, "Si11": 0.57}, "gap_eV": {"r²SCAN+rVV10": 1.6, "HSE06-D3(BJ)": 1.99}, "dipole_e_Å": 0.11}, {"state": "the surface after the step", "is": "a minimum", "stiff_vibrations_per_cm": [2207], "bonded_neighbours_Å": {"Si11": "C27 1.89, C23 1.89, Si12 2.39"}, "loewdin_charges_e": {"Si11": 0.49, "mean of all atoms": 0.04}, "moments_muB": {"cell": 1.0, "Si11": 0.58}, "gap_eV": {"r²SCAN+rVV10": 1.61, "HSE06-D3(BJ)": 2.01}, "band_edges_from_the_vacuum_eV": {"r²SCAN+rVV10": {"highest_filled": -5.08, "lowest_empty": -3.47}, "HSE06-D3(BJ)": {"highest_filled": -5.32, "lowest_empty": -3.31}}, "dipole_e_Å": 0.11}, {"state": "the leaving gas", "is": "a molecule of H₂", "lengths_Å": {"H145–H143": 0.74}, "stiff_vibrations_per_cm": [4430], "bonded_neighbours_Å": {"H143": "H145 0.74", "H145": "H143 0.74"}, "loewdin_charges_e": {"H143": 0.04, "H145": 0.04, "mean of all atoms": 0.04}, "homo_lumo_gap_eV": {"r²SCAN+rVV10": 10.91, "HSE06-D3(BJ)": 11.48}}]}, "structures": {"about": "Positions in Å of the reacting groups and the atoms that hold them, with the vacuum along +z. The slab is periodic in its plane, so two bonded atoms may be printed a cell apart. The minima and saddles are r²SCAN+rVV10's.", "the path's start": "Si11 6.50 6.16 13.79; Si12 8.88 6.16 13.79; C23 6.18 4.61 12.76; C27 6.18 7.70 12.76; H143 5.78 6.15 15.08; H145 6.07 6.45 17.46", "the path's end": "Si11 6.50 6.16 13.79; Si12 8.89 6.16 13.79; C23 6.17 4.61 12.75; C27 6.17 7.71 12.75; H143 5.62 6.45 17.01; H145 5.43 6.50 17.73"}, "run_times": ["relaxations with the learned potential PET-MAD and D3(BJ) (144 atoms): 103 s on 8 vCPUs (AMD EPYC).", "search for the step's paths with the learned potential PET-MAD and D3(BJ) (145 atoms): 609 s on 16 vCPUs (AMD EPYC).", "r²SCAN+rVV10 relaxation in our DFT code, with the learned potential PET-MAD choosing the steps, 2 runs (143 to 144 atoms): 52 to 204 s each on 16 vCPUs (AMD EPYC).", "r²SCAN+rVV10 single point in our DFT code, with a search for lower electronic states, 4 runs (143 to 145 atoms): 103 to 291 s each on 16 vCPUs (AMD EPYC).", "r²SCAN+rVV10 relaxation of a molecule in our DFT code, with the learned potential PET-MAD choosing the steps, 2 runs (1 to 2 atoms): 14 to 35 s each on 8 vCPUs (AMD EPYC).", "r²SCAN+rVV10 single point of a molecule in our DFT code, with a search for lower electronic states, 2 runs (1 to 2 atoms): 24 to 34 s each on 8 vCPUs (AMD EPYC, AMD EPYC 9755).", "r²SCAN+rVV10 search for saddles and their ends in our DFT code, with the learned potential PET-MAD choosing the steps (145 atoms): 3,799 s on 16 vCPUs (Intel Xeon).", "rev-vdW-DF2 single point of a molecule in our DFT code, with a search for lower electronic states, 2 runs (1 to 2 atoms): 10 to 15 s each on 8 vCPUs (AMD EPYC, AMD EPYC 9755).", "RPBE single point of a molecule in our DFT code, with a search for lower electronic states, 2 runs (1 to 2 atoms): 7 to 9 s each on 8 vCPUs (AMD EPYC, AMD EPYC 9755).", "HSE06-D3(BJ) single point of a molecule in our DFT code, with a search for lower electronic states, 2 runs (1 to 2 atoms): 8 to 10 s each on 8 vCPUs (AMD EPYC, AMD EPYC 9755).", "ωB97M-V single point of a molecule in our DFT code, with a search for lower electronic states, 2 runs (1 to 2 atoms): 18 to 44 s each on 8 vCPUs (AMD EPYC, AMD EPYC 9755).", "rev-vdW-DF2 single point in our DFT code, with a search for lower electronic states (144 atoms): 55 s on 16 vCPUs (AMD EPYC).", "RPBE single point in our DFT code, with a search for lower electronic states (144 atoms): 46 s on 16 vCPUs (AMD EPYC).", "HSE06-D3(BJ) single point in our DFT code, with a search for lower electronic states (144 atoms): 21 s on one H200.", "ωB97M-V single point in our DFT code, with a search for lower electronic states (144 atoms): 75 s on one H200.", "rev-vdW-DF2 single points on 2 structures in our DFT code, with a search for lower electronic states (145 atoms): 294 s on 16 vCPUs (AMD EPYC).", "RPBE single points on 2 structures in our DFT code, with a search for lower electronic states (145 atoms): 175 s on 16 vCPUs (AMD EPYC).", "HSE06-D3(BJ) single points on 2 structures in our DFT code, with a search for lower electronic states (145 atoms): 58 s on one H100.", "ωB97M-V single points on 2 structures in our DFT code, with a search for lower electronic states (145 atoms): 143 s on one H100.", "r²SCAN+rVV10 force constants by finite differences in our DFT code, 3 runs (143 to 145 atoms): 442 to 2,973 s each on 16 vCPUs (AMD EPYC, AMD EPYC 9755).", "r²SCAN+rVV10 force constants by finite differences in our DFT code, 2 runs (1 to 2 atoms): 24 to 41 s each on 8 vCPUs (AMD EPYC, AMD EPYC 9755)."]}